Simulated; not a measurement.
{"formula": "FeSO3·3H2O", "space_group": "P2_1/c", "property": "orbital make-up of the electronic states", "method": {"name": "r²SCAN+U+rVV10 (U = 2.5 eV on Fe), with Löwdin's projections of the states", "program": "our DFT code", "known_error": "In our tests on eleven compounds of Cr to Ni, VASP's U, which acts on other orbitals than our DFT code's, gave the d states 1 to 9 points more of the valence edge, in one made the lowest empty state another band's, and moved the d states' centre up by up to 0.4 eV and the anion's p down by up to 0.6 in the five where those were compared, while another choice of orbitals often changes a share by 10 to 60% of itself."}, "notes": ["Our DFT code projects the states on free atoms' orbitals, made orthogonal by Löwdin's method, and our own script averages over energy, so counts and shares are approximate.", "A shell's centre is the mean energy of the middle 80% of its filled states, over all its element's atoms, and its marks are the means around their 10% and 90% points. Its count includes its share of the bonds, so a formally empty shell has one too.", "What a shell has below the lowest energy that is counted, as in the 2s bands of N, O and F, is left out, so its count can be short.", "Energies are from the valence-band top, and states are counted down to −12 eV. A shell may have gaps between its marks, so its centre is a mean and needn't be a level. Weight in a distant band can pull a mark far out, and the centre too.", "The U lowers the filled states of the shell that it acts on and raises the empty ones, so these figures depend on its size.", "The shares of the highest filled and the lowest empty state are means over any states that are degenerate with them. Those within 0.3 eV can differ, since a flatter band nearby can outweigh that state.", "The rest of the states lies in shells that aren't named, such as most elements' outer s, or in no orbital, as between the atoms. Most metals' empty p shells aren't projected on, so their neighbours' counts and shares take in part of that weight.", "The remaining notes are on the crystal's structure and ground state.", "In our tests on oxides, the gap in r²SCAN with a U missed measured ones by 0.5 eV on average, and was about as often too wide as too narrow.", "r²SCAN+U+rVV10 can choose the wrong magnetic order, or give one to a crystal that really has none."], "caution": "The crystal's structure or ground state is in some doubt; see the notes after the results.", "values": {"filled_shells": {"Fe 3d": {"electrons_per_atom": 6.2, "centre_eV": -3.17, "lower_mark_eV": -6.2, "upper_mark_eV": -0.3}, "H 1s": {"electrons_per_atom": 0.4, "centre_eV": -8.81, "lower_mark_eV": -9.8, "upper_mark_eV": -5.5}, "S 3p": {"electrons_per_atom": 2.1, "centre_eV": -6.15, "lower_mark_eV": -8.4, "upper_mark_eV": -1.4}, "O 2p": {"electrons_per_atom": 5.0, "centre_eV": -5.26, "lower_mark_eV": -9.2, "upper_mark_eV": -2.2}}, "shares_within_0.3_eV_of_the_valence_band_top_percent": {"Fe 3d": 94, "O 2p": 4, "S 3p": 1, "the rest": 1}, "shares_within_0.3_eV_of_the_conduction_band_bottom_percent": {"Fe 3d": 94, "O 2p": 3, "S 3p": 1, "H 1s": 1, "the rest": 2}, "shares_of_the_highest_filled_state_percent": {"Fe 3d": 95, "O 2p": 3, "S 3p": 1, "the rest": 1}, "shares_of_the_lowest_empty_state_percent": {"Fe 3d": 92, "O 2p": 3, "S 3p": 2, "the rest": 3}}, "structure": {"cell": {"a": 7.226, "b": 7.898, "c": 9.066, "beta": 104.44}, "sites": [["Fe", "4e", 0.1603, 0.1439, 0.4799], ["H", "4e", 0.1463, 0.0664, 0.1197], ["H", "4e", 0.2423, -0.001, 0.9905], ["H", "4e", 0.3233, 0.5128, 0.2585], ["H", "4e", 0.3874, 0.1773, 0.7573], ["H", "4e", 0.4864, 0.0724, 0.3669], ["H", "4e", 0.4756, 0.7275, 0.0184], ["S", "4e", 0.1539, 0.7083, 0.8104], ["O", "4e", 0.0184, 0.1798, 0.2568], ["O", "4e", 0.1032, 0.6222, 0.9492], ["O", "4e", 0.2118, 0.1003, 0.0429], ["O", "4e", 0.312, 0.6654, 0.3849], ["O", "4e", 0.3528, 0.077, 0.691], ["O", "4e", 0.4254, 0.1707, 0.4008]], "relaxed_in": "r²SCAN+U+rVV10 (U = 2.5 eV on Fe)", "starting_structure": "a calculated one from the Materials Project"}, "ground_state": {"method": "r²SCAN+U+rVV10", "program": "our DFT code", "energy_above_hull_meV_per_atom": 32, "magnetic_order": "antiferromagnetic"}, "notes_on_the_results": {"notes": ["The remaining notes are on the crystal's structure and ground state.", "The electrons with a U may settle in several states, and this is the lowest that a search found in this cell."]}, "run_times": {"this_property": ["Our DFT code, r²SCAN+U+rVV10 single point with density of states (56 atoms, 48 k-points, 392-point k-mesh for the density of states, spin-polarised): 5.7 min on 16 vCPUs (AMD EPYC)."]}}